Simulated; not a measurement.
{"formula": "Au4In3Si", "space_group": "Pmm2", "property": "electric field gradients and quadrupole couplings", "method": {"name": "r²SCAN", "program": "dft", "known_error": "These runs use's own PAW data, which differ from the ground state's."}, "notes": ["The gradients are for atoms at rest. Vzz is the tensor's principal value of largest size. A coupling is the size of eQVzz/h, for the isotope's tabulated quadrupole moment Q (Stone, IAEA, INDC(NDS)-0833, 2021). A site's number counts its element's sites in the structure's order.", "Spin–orbit coupling is left out, which can move the gradients at and beside Au and In. In our tests it moved some heavy elements' by next to nothing, and Bi's in Bi₂Se₃ by over half."], "caution": "Some of these results are doubtful; see the notes after them.", "values": {"sites": {"Au1": {"Vzz_1e21_V_per_m2": 11.3, "asymmetry": 0.64, "Vzz_axis": "along a", "isotope": "197Au", "quadrupole_coupling_size_MHz": 149, "highest_NQR_line_MHz": 79.7}, "Au2": {"Vzz_1e21_V_per_m2": 13.6, "asymmetry": 0.14, "Vzz_axis": "along a", "isotope": "197Au", "quadrupole_coupling_size_MHz": 180, "highest_NQR_line_MHz": 90.1}, "Au3": {"Vzz_1e21_V_per_m2": 10.0, "asymmetry": 0.51, "Vzz_axis": "along a", "isotope": "197Au", "quadrupole_coupling_size_MHz": 133, "highest_NQR_line_MHz": 69.2}, "Au4": {"Vzz_1e21_V_per_m2": 11.2, "asymmetry": 0.23, "Vzz_axis": "along a", "isotope": "197Au", "quadrupole_coupling_size_MHz": 148, "highest_NQR_line_MHz": 74.5}, "In1": {"Vzz_1e21_V_per_m2": -1.58, "asymmetry": 0.58, "isotope": "115In", "quadrupole_coupling_size_MHz": 29.5, "highest_NQR_line_MHz": 4.79}, "In2": {"Vzz_1e21_V_per_m2": -4.3, "asymmetry": 0.14, "isotope": "115In", "quadrupole_coupling_size_MHz": 80.2, "highest_NQR_line_MHz": 13.4}, "In3": {"Vzz_1e21_V_per_m2": -2.76, "asymmetry": 0.01, "isotope": "115In", "quadrupole_coupling_size_MHz": 51.4, "highest_NQR_line_MHz": 8.57}, "Si": {"Vzz_1e21_V_per_m2": 1.63, "asymmetry": 0.16}}}, "structure": {"cell": {"a": 3.657, "b": 4.16, "c": 10.579}, "sites": [["Au", "1a", 0, 0, 0], ["Au", "1b", 0, 0.5, 0.184], ["Au", "1c", 0.5, 0, 0.5204], ["Au", "1d", 0.5, 0.5, 0.7205], ["In", "1a", 0, 0, 0.7444], ["In", "1b", 0, 0.5, 0.4526], ["In", "1c", 0.5, 0, 0.2519], ["Si", "1d", 0.5, 0.5, 0.9621]], "relaxed_in": "r²SCAN", "starting_structure": "a guess, made by putting other elements into another crystal's structure, and relaxing or resizing it with learned potentials"}, "ground_state": {"method": "r²SCAN", "program": "dft", "energy_above_hull_meV_per_atom": 106, "magnetic_order": "none"}, "notes_on_the_results": {"notes": ["By Löwdin's projections in the DFT code, Au1's d orbitals hold 9.60 electrons, and dxy + dx²−y² − (dxz + dyz)/2 − dz² is −0.02, with z along the axis of Vzz; Au2's d orbitals hold 9.63 electrons, and dxy + dx²−y² − (dxz + dyz)/2 − dz² is −0.01, with z along the axis of Vzz; Au4's d orbitals hold 9.62 electrons, and dxy + dx²−y² − (dxz + dyz)/2 − dz² is −0.02, with z along the axis of Vzz. These counts move charge from anions to cations, so they compare only between sites with like neighbours, and to about 0.03 electron. A positive imbalance makes Vzz more positive, but uneven p orbitals, which aren't counted, often outweigh it.", "The gradient at Au1, Au2, Au3 and Au4 is less sure than the known error says. Those of linear gold(I) were 11 to 38% too small, and those of square-planar gold(III) up to 1.9 mm/s off, most of all where the measured one is near zero.", "At In1, In2, In3 and Si, a coarser mesh of k-points may change the gradient by up to a quarter, or by 0.04 × 10²¹ V/m² where it is small."]}, "run_times": {"this_property": ["r²SCAN single point with electric field gradients (8 atoms, 2,520 k-points): 4.8 min on 4 vCPUs (Intel Xeon).", "r²SCAN single point with electric field gradients on a coarser k-mesh as a check (8 atoms, 1,144 k-points): 1.9 min on 4 vCPUs (Intel Xeon).", "r²SCAN single point (8 atoms, 540 k-points): 83 s on 4 vCPUs (Intel Xeon).", "Together these used 32 vCPU-minutes."]}}